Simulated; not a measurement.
{"formula": "Li2YAsO", "space_group": "P4/mmm", "property": "electric field gradients and quadrupole couplings", "method": {"name": "r²SCAN", "program": "dft", "known_error": "In our tests on 74 crystals, 83 quadrupole couplings of various elements lay typically 10% from the measured ones, and within 25% four times in five, though small ones can be far off."}, "notes": ["The gradients are for atoms at rest. Vzz is the tensor's principal value of largest size. A coupling is the size of eQVzz/h, for the isotope's tabulated quadrupole moment Q (Stone, IAEA, INDC(NDS)-0833, 2021)."], "caution": "The crystal's structure or ground state is in some doubt; see the notes after the results.", "structure": {"cell": {"a": 4.092, "c": 4.559}, "sites": [["Li", "2e", 0, 0.5, 0.5], ["Y", "1a", 0, 0, 0], ["As", "1c", 0.5, 0.5, 0], ["O", "1b", 0, 0, 0.5]], "relaxed_in": "r²SCAN", "starting_structure": "a calculated one from the Alexandria database"}, "values": {"sites": {"Li": {"Vzz_1e21_V_per_m2": -0.31, "asymmetry": 0.2, "isotope": "7Li", "quadrupole_coupling_size_MHz": 0.302, "highest_NQR_line_MHz": 0.152}, "Y": {"Vzz_1e21_V_per_m2": -10.3, "asymmetry": 0.0}, "As": {"Vzz_1e21_V_per_m2": 2.9, "asymmetry": 0.0, "Vzz_axis": "along c", "isotope": "75As", "quadrupole_coupling_size_MHz": 21.8, "highest_NQR_line_MHz": 10.9}, "O": {"Vzz_1e21_V_per_m2": -1.88, "asymmetry": 0.0, "isotope": "17O", "quadrupole_coupling_size_MHz": 1.16, "highest_NQR_line_MHz": 0.349}}}, "ground_state": {"method": "r²SCAN", "program": "dft", "energy_above_hull_meV_per_atom": 36, "magnetic_order": "none"}, "notes_on_the_results": {"notes": ["By Löwdin's projections, As's p orbital along the axis of Vzz holds 1.51 electrons, and the two across it 1.41 each on average. These counts move charge from anions to cations, so they compare only between sites with like neighbours, and to about 0.03 electron. In our tests an imbalance of under 0.2 electron followed the gradient poorly.", "The remaining notes are on the crystal's structure and ground state.", "In r²SCAN, a gap as narrow as this crystal's is often half the real one, or less."]}, "run_times": {"this_property": ["r²SCAN single point with electric field gradients (5 atoms, 490 k-points): 10 s on 4 vCPUs (Intel Xeon).", "r²SCAN single point (5 atoms, 490 k-points): 9 s on 4 vCPUs (Intel Xeon).", "Together these used 76 vCPU-seconds."]}}